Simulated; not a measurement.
{"formula": "Sc3Rh2Si4", "space_group": "C2/m", "property": "Bader charges", "method": {"name": "r²SCAN, with Bader's analysis of the density", "program": "our DFT code", "known_error": "In our tests on over 100 crystals, our DFT code's and VASP's mean charges of an element differed by 0.01 e in the median, and by about 0.3 e at most, in perchlorates, where our DFT code's match a calculation with all the electrons."}, "notes": ["Sites are numbered by element in the order of the structure's list, and are given only where an element's atoms differ by 0.05 e or more.", "A Bader charge is not an oxidation state: in a salt it's usually smaller, and in an alloy it also counts how the atoms share the space.", "Our own script averages the atoms' charges, and gives any maximum of the density on a bond between two like atoms of a non-metal or metalloid to those atoms.", "Electrons between the atoms, as in an electride, count as an atom's unless the density has a maximum there."], "caution": "The crystal's structure or ground state is in some doubt; see the notes after the results.", "structure": {"cell": {"a": 10.171, "b": 4.032, "c": 7.678, "beta": 110.21}, "sites": [["Sc", "2a", 0, 0, 0], ["Sc", "4i", 0.3766, 0, 0.3068], ["Rh", "4i", 0.318, 0, 0.6449], ["Si", "4i", 0.0838, 0, 0.4077], ["Si", "4i", 0.2762, 0, 0.9283]], "relaxed_in": "r²SCAN", "starting_structure": "a calculated one from the Alexandria database"}, "values": {"mean_charges_e": {"Sc": 1.57, "Rh": -1.38, "Si": -0.49}, "charges_of_unlike_sites_e": {"Si1": -0.2, "Si2": -0.78}, "mean_basin_volumes_Å3": {"Sc": 11.0, "Rh": 20.7, "Si": 18.3}}, "ground_state": {"method": "r²SCAN", "program": "our DFT code", "energy_above_hull_meV_per_atom": 37, "magnetic_order": "none"}, "notes_on_the_results": {"notes": ["The remaining notes are on the crystal's structure and ground state.", "The crystal lies 37 meV per atom above another structure of this formula, one built by analogy with a form of Sc₃Ni₂Si₄, in space group Pnma."]}, "run_times": {"this_property": ["Our DFT code, r²SCAN single point with Bader charges (9 atoms, 576 k-points): 14 s on 16 vCPUs (Intel Xeon)."]}}